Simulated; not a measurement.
{"formula": "Ta2Cr4Zn3N3", "space_group": "C2/c", "property": "Bader charges", "method": {"name": "r²SCAN, with Bader's analysis of the density", "program": "our DFT code", "known_error": "In our tests on over 100 crystals, our DFT code's and VASP's mean charges of an element differed by 0.01 e in the median, and by about 0.3 e at most, in perchlorates, where our DFT code's match a calculation with all the electrons."}, "notes": ["A Bader charge is not an oxidation state: in a salt it's usually smaller, and in an alloy it also counts how the atoms share the space.", "Our own script averages the atoms' charges, and gives any maximum of the density on a bond between two like atoms of a non-metal or metalloid to those atoms.", "Electrons between the atoms, as in an electride, count as an atom's unless the density has a maximum there.", "The values leave out spin–orbit coupling.", "The remaining notes are on the crystal's structure and ground state.", "r²SCAN can give a metal moments that are too large, or that the real one lacks, and can choose the wrong order.", "r²SCAN puts the magnetic metals Cr, Fe and Co too low in energy beside many of their compounds, so this crystal's energy above the hull may be too high."], "values": {"mean_charges_e": {"Ta": 1.25, "Cr": 0.94, "Zn": -0.45, "N": -1.64}, "mean_basin_volumes_Å3": {"Ta": 15.1, "Cr": 9.7, "Zn": 14.1, "N": 9.3}}, "structure": {"cell": {"a": 8.673, "b": 5.014, "c": 13.117, "beta": 102.78}, "sites": [["Ta", "8f", 0.0432, 0.0837, 0.8795], ["Cr", "8f", 0.1091, 0.4197, 0.0783], ["Cr", "8f", 0.2227, 0.4146, 0.4216], ["Zn", "4e", 0, 0.4307, 0.25], ["Zn", "8f", 0.2425, 0.1593, 0.2492], ["N", "4c", 0.25, 0.25, 0], ["N", "8f", 0.0784, 0.2352, 0.4999]], "relaxed_in": "r²SCAN", "starting_structure": "a calculated one from the Open Quantum Materials Database"}, "ground_state": {"method": "r²SCAN", "program": "our DFT code", "energy_above_hull_meV_per_atom": 163, "magnetic_order": "antiferromagnetic"}, "run_times": {"this_property": ["Our DFT code, r²SCAN single point with Bader charges (24 atoms, 363 k-points, spin-polarised): 4.0 min on 16 vCPUs (Intel Xeon)."]}}